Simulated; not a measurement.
{"formula": "Ba6SrCa2", "space_group": "Fmmm", "property": "orbital make-up of the electronic states", "method": {"name": "r²SCAN, with Löwdin's projections of the states", "program": "our DFT code", "known_error": "In our tests on 61 crystals, our DFT code and VASP agreed within 0.05 eV on a centre and 1 point on a share nine times in ten, but another choice of orbitals often changes a share by 10 to 60% of itself, and typically moves a centre by 0.1 eV, or by 0.3 for an early metal's d and 0.7 for a metal's p."}, "notes": ["Our DFT code projects the states on free atoms' orbitals, made orthogonal by Löwdin's method, and our own script averages over energy, so counts and shares are approximate.", "A shell's centre is the mean energy of the middle 80% of its filled states, over all its element's atoms, and its marks are the means around their 10% and 90% points. Its count includes its share of the bonds, so a formally empty shell has one too.", "Energies are from the Fermi level, and states are counted down to −17 eV. A shell may have gaps between its marks, so its centre is a mean and needn't be a level. Weight in a distant band can pull a mark far out, and the centre too.", "Densities of states are of both spins, and are converged to about 5%, except beside narrow peaks and in dips. Those at the Fermi level are averaged over about 0.1 eV, so beside a steep edge they take in its tail.", "The rest of the states lies in shells that aren't named, such as most elements' outer s, or in no orbital, as between the atoms. Most metals' empty p shells aren't projected on, so their neighbours' counts and shares take in part of that weight.", "The empty d shells of Ba, Sr and Ca are projected on for the shares, and not for the counts.", "The d shells of Ba, Sr and Ca are wide enough to take in part of the neighbours' states, so their weight at the Fermi level can be too high.", "These states are calculated without spin–orbit coupling, which would split Ba 5p."], "caution": "The crystal's structure or ground state is in some doubt; see the notes after the results.", "structure": {"cell": {"a": 6.923, "b": 15.192, "c": 20.785}, "sites": [["Ba", "8h", 0, 0.3394, 0], ["Ba", "16m", 0, 0.1562, 0.1698], ["Sr", "4a", 0, 0, 0], ["Ca", "8i", 0, 0, 0.3377]], "relaxed_in": "r²SCAN", "starting_structure": "a calculated one from the Alexandria database"}, "values": {"filled_shells": {"Ba 5p": {"electrons_per_atom": 6.0, "centre_eV": -14.72, "lower_mark_eV": -14.9, "upper_mark_eV": -14.6}}, "states_at_the_fermi_level_per_eV_per_atom": 0.79, "mean_states_per_eV_per_atom_in_ranges_from_the_fermi_level": {"−1.5 to 0 eV": 0.99, "−0.3 to 0 eV": 0.82, "0 to 0.3 eV": 1.13, "0 to 1.5 eV": 2.07}, "shares_at_the_fermi_level_percent": {"Ba 5d": 62, "Ca 3d": 10, "Sr 4d": 8, "the rest": 20}, "states_at_the_fermi_level_per_eV_per_atom_of_its_element": {"Ba 5d": 0.74, "Sr 4d": 0.54, "Ca 3d": 0.37}}, "ground_state": {"method": "r²SCAN", "program": "our DFT code", "energy_above_hull_meV_per_atom": 23, "magnetic_order": "ferromagnetic", "kind_of_order_is_decided_in_this_method": false}, "notes_on_the_results": {"notes": ["Within 1.5 eV of the Fermi level the density of states, per eV and atom and averaged over about 0.1 eV, is highest (2.76) at +1.25 eV. Within 1.5 eV of the Fermi level it is lowest (0.65) at the lower end of that range.", "The remaining notes are on the crystal's structure and ground state.", "The magnetic order is undecided, since no order with opposed spins was tried. DFT often gives a metal weak moments that the real one lacks, so this one's may not be real."]}, "run_times": {"this_property": ["Our DFT code, r²SCAN single point with density of states, 2 runs (9 atoms, 6×6×6 k-mesh, 11×11×11 k-mesh for the density of states, spin-polarised): 11 min each on 16 vCPUs (AMD EPYC).", "Of these, the runs added for the analysis of the shells (methods run: r²SCAN) used 2.8 vCPU-hours.", "Of these, the runs added for the analysis of the Fermi level (methods run: r²SCAN) used 3.0 vCPU-hours.", "A calculation may also rest on runs that weren't added for it."]}}